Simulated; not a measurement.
{"material": "amorphous SiO₂/largely crystalline HfO₂ with an oxide layer of Pr, at 3.6×10¹⁴ cations/cm²", "family": "thinner and thicker dipole layers between amorphous silica and largely crystalline hafnia", "design": {"dopant": "Pr", "codopant": null, "share": 50, "cations": 4}, "added_cations_1e14_per_cm2": {"Pr": 3.63}, "method": "Learned potentials made this structure. NEP89 quenched the two films, and PET-MAD relaxed them, and then, with every mass set to 25 u, melted the middle of the stack at 5000 K, held it at 3200 K for 4.5 ps, cooled it to 1400 K in 9 ps and then to 100 K, and relaxed it. r²SCAN in our DFT code at 500 eV (PAW, Γ point, dipole correction) then relaxed it for up to 12 steps, towards 0.12 eV/Å. Atoms tagged 0 stayed where the potentials put them, and those tagged 2 moved as one body. The undoped stacks' and crystalline oxides' values were calculated beforehand in our DFT code, with the same PAW files. A threshold shift is the vacuum step of a blank, which is the same stack with a layer of HfO₂, less this stack's. The learned potential is poor for open 4f shells, so it melted La in place of Pr, and only the DFT relaxation tells the two apart. There Pr is trivalent, with its 4f electrons held in the core, so their levels are left out of the gap. The blank's layer has as many cations as this one. What HSE06 adds to the blank is taken from a blank with eight. No cell was tested for whether bonds still join the silica to the hafnia.", "check_against_measurements": "At this dose the method failed its check. With La, Al and Y, mean shifts from the blank were 0.165 V off, where predicting no shift gives 0.166, though the three came out in the measured order. From the stack with no layer, which wasn't the check's zero, they were 0.05 V off. The measured values were interpolated or scaled from other doses, and the other elements and quantities are unchecked at this one. No measured shift was compared for Pr.", "limits": "There is no silicon channel, gate metal or fixed charge, and the layer was put at the interface by hand. The potentials have no explicit long-range electrostatics. PET-MAD's energies favour large dipoles more than r²SCAN's do, so it probably exaggerates differences between layers. The slab's free faces can set its gap. The melt's height is fixed by an assumed volume for each oxide, which the added thickness mostly repeats.", "note": "This is one small glass. Its step scatters from glass to glass by 0.6 to 1.2 V, depending on the layer, so only the mean of many is a prediction. A state's shares are as our DFT code divides it among the atoms, and another division would give other shares.", "caution": "Some of these results are doubtful; see the notes after them.", "zero_of_the_shifts": "The blank only adds HfO₂ to HfO₂, which should shift nothing, yet its vacuum step lies 0.21 ± 0.05 V from that of the stack with no layer, for an unknown cause. So the zero of these shifts is unsure by about that much, and those from the blank were mostly more negative than the measured ones.", "threshold_shift_of_all_cells_V": {"mean": -0.309, "standard_error": 0.072, "cells": 127, "mean_from_the_stack_with_no_layer": -0.095}, "r2SCAN": {"vacuum_step_hafnia_less_silica_eV": -0.784, "slab_gap_eV": 4.094, "highest_filled_state_shares": {"O": 0.94, "Si": 0.0, "Hf": 0.06, "Pr": 0.0}, "lowest_empty_state_shares": {"O": 0.58, "Si": 0.06, "Hf": 0.05, "Pr": 0.31}, "threshold_shift_V": -0.726, "largest_force_left_eV_per_angstrom": 0.12, "dopants": {"Pr": {"effective_coordination_number": 5.23, "oxygen_bond_angstrom": 2.422, "share_of_its_oxygens_on_Si": 0.58, "share_of_its_oxygens_on_Hf": 0.58}}, "Si_O_Si_bridges": 42, "oxygens_on_one_Si": 12, "O_O_bonds": 0}, "structure_from_the_learned_potentials": {"cell_angstrom": [10.5, 10.5, 28.0], "elements": "O O O O O O Si O Si Si Si O O O O O Si Si Si O O O O O O Si Si Si O O O Si O O O O Si O O O O Si O O O O Si Si O O Si Si O O Si O O O O O Si Si Si Si O O O Si O O O Si O O Hf O O Hf O Hf O O O Hf O Hf O O O O Hf O Hf Hf Hf Hf O O O O O O Hf O O O Hf O Hf O O O O Hf O O Hf Hf O O O Hf O O Hf O Hf O O O Hf Hf O O O Hf Hf O O O O Hf O O O Pr O O Pr O Pr O Pr O", "tags": "1011100110110100010100100110001000010111100100001000111100111110010101012111221222212211122121112112112221111211222212122112211221112212211122211111111111", "positions_angstrom": [[7.664, 2.421, 9.86], [5.072, 6.774, 6.421], [4.214, 6.712, 10.513], [9.507, 6.112, 12.144], [2.462, 8.542, 11.174], [7.881, 7.636, 6.084], [1.552, 8.604, 6.426], [5.835, 9.296, 10.617], [3.818, 5.294, 9.787], [4.148, 9.952, 6.259], [8.995, 7.667, 12.025], [2.505, 4.772, 10.554], [2.979, 3.093, 6.328], [3.579, 2.6, 11.771], [3.766, 5.393, 8.151], [9.77, 1.144, 8.516], [4.413, 2.364, 6.56], [5.489, 9.572, 12.185], [8.202, 1.289, 8.919], [5.038, 4.247, 10.233], [1.189, 4.68, 7.91], [5.832, 3.13, 6.252], [1.754, 1.005, 12.365], [2.469, 7.542, 7.291], [9.342, 5.638, 5.363], [3.517, 7.452, 11.786], [3.22, 1.022, 11.72], [9.357, 4.074, 5.809], [6.7, 7.83, 8.275], [0.802, 9.751, 7.29], [0.911, 6.931, 9.718], [0.252, 5.694, 8.771], [4.373, 0.968, 5.711], [9.897, 6.681, 7.77], [2.63, 5.498, 5.828], [8.012, 7.889, 10.701], [3.447, 0.871, 8.713], [8.647, 1.554, 12.106], [0.679, 9.755, 9.784], [6.136, 2.467, 11.998], [0.088, 3.638, 11.99], [7.42, 2.819, 6.532], [1.883, 1.278, 8.529], [8.036, 1.585, 15.021], [0.444, 3.66, 5.721], [4.423, 2.023, 8.148], [1.805, 4.212, 6.453], [0.62, 0.262, 8.529], [6.66, 10.055, 13.145], [3.784, 10.035, 7.851], [9.432, 7.019, 6.23], [6.34, 7.835, 6.698], [4.27, 0.153, 12.595], [9.815, 4.86, 9.784], [7.088, 8.784, 9.658], [4.722, 4.407, 12.994], [8.34, 2.939, 5.123], [7.462, 1.465, 7.465], [4.01, 6.489, 17.41], [3.604, 0.538, 10.254], [4.927, 3.536, 11.67], [9.524, 4.701, 11.366], [8.965, 2.95, 15.398], [3.541, 6.37, 6.876], [8.438, 3.956, 7.207], [7.807, 10.219, 9.324], [2.795, 9.296, 5.553], [7.658, 2.608, 11.448], [5.598, 9.187, 6.134], [10.379, 8.435, 11.723], [0.24, 7.899, 5.687], [0.976, 8.351, 10.534], [7.837, 3.068, 20.858], [6.254, 10.168, 17.952], [8.202, 6.443, 18.688], [9.197, 4.767, 19.254], [7.836, 10.07, 20.859], [3.998, 1.315, 21.356], [10.426, 10.039, 17.883], [1.333, 6.564, 22.451], [7.881, 1.317, 22.816], [10.365, 6.566, 21.057], [10.364, 3.066, 21.059], [5.058, 4.682, 17.605], [2.628, 4.814, 22.827], [1.333, 3.064, 22.451], [8.902, 8.313, 19.189], [6.79, 4.902, 18.586], [1.472, 4.866, 18.365], [7.88, 4.816, 22.814], [6.588, 3.063, 22.445], [1.333, 8.031, 18.339], [9.25, 4.815, 21.343], [2.375, 3.145, 18.772], [10.442, 1.646, 12.973], [4.852, 1.207, 17.485], [0.187, 1.314, 22.872], [9.132, 3.067, 16.982], [8.524, 9.327, 16.276], [5.441, 1.313, 22.877], [8.372, 8.054, 13.48], [4.69, 8.218, 12.655], [1.334, 10.063, 22.452], [0.186, 4.816, 22.873], [2.587, 6.568, 20.87], [4.708, 1.13, 15.49], [8.039, 3.185, 18.623], [3.865, 4.756, 19.315], [5.039, 8.39, 17.604], [10.363, 10.064, 21.06], [8.065, 4.178, 14.823], [6.308, 2.643, 17.554], [5.111, 10.064, 21.064], [6.587, 6.563, 22.445], [2.628, 1.318, 22.828], [5.44, 8.313, 22.876], [10.481, 8.331, 16.832], [9.251, 1.315, 21.344], [1.311, 1.508, 18.636], [2.586, 3.069, 20.868], [7.838, 6.568, 20.858], [2.54, 6.481, 18.784], [9.206, 6.661, 16.9], [2.628, 8.317, 22.825], [4.0, 8.314, 21.354], [3.801, 1.307, 19.236], [8.344, 10.063, 18.376], [5.44, 4.814, 22.876], [7.88, 8.316, 22.813], [8.029, 4.152, 11.663], [1.984, 10.169, 18.76], [8.231, 10.096, 14.43], [0.186, 8.313, 22.873], [5.112, 3.064, 21.064], [5.648, 4.995, 15.732], [6.588, 10.063, 22.446], [9.251, 8.314, 21.343], [10.017, 10.462, 13.855], [5.107, 8.414, 15.632], [3.809, 8.3, 19.274], [5.112, 6.563, 21.062], [3.998, 4.814, 21.355], [2.586, 10.07, 20.869], [2.707, 6.621, 12.892], [1.317, 8.592, 15.491], [3.312, 9.488, 14.856], [6.695, 7.305, 17.634], [10.4, 2.765, 14.603], [7.322, 6.546, 15.341], [3.743, 3.111, 17.244], [2.204, 4.529, 12.764], [3.401, 10.021, 17.286], [5.909, 2.949, 14.689], [8.717, 1.329, 19.177]]}, "structure_after_r2SCAN": {"cell_angstrom": [10.5, 10.5, 28.0], "elements": "O O O O O O Si O Si Si Si O O O O O Si Si Si O O O O O O Si Si Si O O O Si O O O O Si O O O O Si O O O O Si Si O O Si Si O O Si O O O O O Si Si Si Si O O O Si O O O Si O O Hf O O Hf O Hf O O O Hf O Hf O O O O Hf O Hf Hf Hf Hf O O O O O O Hf O O O Hf O Hf O O O O Hf O O Hf Hf O O O Hf O O Hf O Hf O O O Hf Hf O O O Hf Hf O O O O Hf O O O Pr O O Pr O Pr O Pr O", "tags": "1011100110110100010100100110001000010111100100001000111100111110010101012111221222212211122121112112112221111211222212122112211221112212211122211111111111", "positions_angstrom": [[7.595, 2.432, 9.805], [5.072, 6.774, 6.421], [4.247, 6.652, 10.473], [9.612, 6.037, 12.088], [2.502, 8.516, 11.095], [7.881, 7.636, 6.084], [1.552, 8.604, 6.426], [5.85, 9.247, 10.573], [3.836, 5.228, 9.782], [4.148, 9.952, 6.259], [9.037, 7.564, 11.972], [2.531, 4.714, 10.552], [2.979, 3.093, 6.328], [3.602, 2.519, 11.845], [3.766, 5.393, 8.151], [9.77, 1.144, 8.516], [4.413, 2.364, 6.56], [5.514, 9.494, 12.141], [8.202, 1.289, 8.919], [5.043, 4.165, 10.232], [1.189, 4.68, 7.91], [5.832, 3.13, 6.252], [1.769, 0.866, 12.304], [2.469, 7.542, 7.291], [9.342, 5.638, 5.363], [3.526, 7.402, 11.713], [3.245, 0.943, 11.72], [9.357, 4.074, 5.809], [6.7, 7.83, 8.275], [0.802, 9.751, 7.29], [0.926, 6.921, 9.692], [0.252, 5.694, 8.771], [4.373, 0.968, 5.711], [9.897, 6.681, 7.77], [2.63, 5.498, 5.828], [8.057, 7.845, 10.656], [3.447, 0.871, 8.713], [8.697, 1.469, 11.929], [0.671, 9.751, 9.782], [6.179, 2.418, 12.002], [0.168, 3.554, 11.984], [7.42, 2.819, 6.532], [1.883, 1.278, 8.529], [8.021, 1.335, 14.896], [0.444, 3.66, 5.721], [4.423, 2.023, 8.148], [1.805, 4.212, 6.453], [0.62, 0.262, 8.529], [6.705, 9.948, 13.078], [3.784, 10.035, 7.851], [9.432, 7.019, 6.23], [6.34, 7.835, 6.698], [4.293, 0.054, 12.572], [9.856, 4.799, 9.764], [7.123, 8.763, 9.643], [4.737, 4.335, 13.003], [8.34, 2.939, 5.123], [7.462, 1.465, 7.465], [3.98, 6.006, 17.282], [3.652, 0.529, 10.239], [4.942, 3.472, 11.683], [9.611, 4.61, 11.351], [8.951, 2.696, 15.29], [3.541, 6.37, 6.876], [8.438, 3.956, 7.207], [7.818, 10.209, 9.308], [2.795, 9.296, 5.553], [7.685, 2.569, 11.399], [5.598, 9.187, 6.134], [10.405, 8.379, 11.71], [0.24, 7.899, 5.687], [0.99, 8.337, 10.512], [7.827, 2.574, 20.717], [6.246, 9.674, 17.825], [8.203, 5.96, 18.532], [9.191, 4.295, 19.116], [7.827, 9.575, 20.717], [3.989, 0.82, 21.214], [10.427, 9.542, 17.816], [1.323, 6.069, 22.309], [7.871, 0.822, 22.674], [10.355, 6.071, 20.915], [10.354, 2.571, 20.917], [5.063, 4.207, 17.5], [2.618, 4.32, 22.685], [1.324, 2.569, 22.31], [8.888, 7.809, 19.065], [6.776, 4.42, 18.507], [1.475, 4.354, 18.203], [7.87, 4.322, 22.672], [6.578, 2.569, 22.304], [1.331, 7.519, 18.141], [9.241, 4.32, 21.202], [2.385, 2.64, 18.622], [10.448, 1.471, 12.874], [4.88, 0.72, 17.348], [0.177, 0.82, 22.73], [9.126, 2.738, 16.871], [8.52, 8.972, 16.176], [5.431, 0.819, 22.735], [8.356, 7.859, 13.422], [4.71, 8.14, 12.596], [1.324, 9.569, 22.31], [0.177, 4.321, 22.731], [2.577, 6.073, 20.728], [4.722, 0.659, 15.365], [8.022, 2.718, 18.501], [3.847, 4.269, 19.179], [5.01, 7.904, 17.464], [10.353, 9.569, 20.918], [8.042, 3.905, 14.709], [6.318, 2.182, 17.372], [5.102, 9.57, 20.922], [6.578, 6.068, 22.303], [2.618, 0.823, 22.686], [5.43, 7.818, 22.735], [10.466, 7.902, 16.671], [9.241, 0.82, 21.202], [1.365, 0.985, 18.453], [2.576, 2.574, 20.726], [7.828, 6.074, 20.717], [2.516, 5.972, 18.649], [9.158, 6.249, 16.711], [2.618, 7.822, 22.684], [3.99, 7.819, 21.212], [3.832, 0.82, 19.094], [8.337, 9.578, 18.285], [5.431, 4.319, 22.735], [7.87, 7.821, 22.671], [8.104, 4.089, 11.647], [2.008, 9.639, 18.618], [8.264, 9.828, 14.376], [0.176, 7.818, 22.732], [5.102, 2.57, 20.922], [5.647, 4.569, 15.664], [6.578, 9.568, 22.304], [9.241, 7.82, 21.201], [9.996, 10.29, 13.731], [5.13, 7.887, 15.493], [3.768, 7.838, 19.129], [5.102, 6.069, 20.92], [3.989, 4.319, 21.213], [2.576, 9.576, 20.728], [2.701, 6.624, 12.837], [1.3, 8.225, 15.35], [3.37, 9.096, 14.724], [6.66, 6.812, 17.513], [10.393, 2.536, 14.517], [7.234, 6.226, 15.222], [3.757, 2.631, 17.098], [2.237, 4.484, 12.782], [3.439, 9.523, 17.12], [5.916, 2.56, 14.612], [8.702, 0.859, 19.03]]}, "notes_on_the_results": {"known_limit": "Where our DFT code holds a lanthanide's 4f shell in the core, it uses pslibrary's PAW files with an added f projector. That projector was set by agreement with VASP, so a repeat in VASP isn't wholly independent. "}, "run_times": ["melt and quench of 2 cells with the learned potential PET-MAD, 64 runs (154 atoms): 2,975 to 7,373 s each on 4 vCPUs (AMD EPYC, Intel Xeon).", "r²SCAN relaxation in our DFT code, 128 runs (154 atoms): 126 to 710 s each on 16 vCPUs (AMD EPYC, Intel Xeon).", "HSE06 single point in our DFT code, 4 runs (154 atoms): 412 to 942 s each on 16 vCPUs (AMD EPYC, Intel Xeon)."]}